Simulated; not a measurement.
{"formula": "C10H10AuClN2S2", "space_group": "C2/c", "property": "relaxed structure and formation energy", "method": {"name": "r²SCAN+rVV10", "program": "dft", "known_error": "On molecular and organic crystals with hydrogen in our tests, none with a Hubbard U, it put 14 formation energies 0.1 eV per atom below their measured enthalpies, and made volumes 5% too small, on average. Its competing phases and elements may have used any of our builds. Put on one zero, their energies agreed within 0.13 meV per atom in nine of ten, but about one magnetic run in fifty ended in another state."}, "notes": ["The values with spin–orbit coupling rest on a further run, with no atom moved. All the others leave it out.", "The hull is built from a list of measured and predicted phases of these elements, in the same method. Most of those were relaxed by a learned potential and then loosely by DFT, which in a few left the potential's cell as it was.", "In our tests the cohesive energies of 22 transition metals missed by 0.4 eV per atom on average, and a compound carries its elements' errors in proportion.", "The formation energy leaves out zero-point energy, which matters with so much hydrogen, and in our tests those of compounds rich in N–H bonds lay 0.06 to 0.19 eV per atom below their measured enthalpies.", "The cohesive energy is relative to free atoms, and not to free molecules.", "An organic compound can lie far above the hull and still keep, since its bonds change only over high barriers.", "The groups are judged by their atoms' distances, and leave out bonds to metals.", "A label such as H1 counts that element's sites, in the structure's order.", "Our list of phases has no other structure of this formula, so none was compared.", "In a crystal of molecules, the gap in r²SCAN+rVV10 was typically 35 to 45% narrower than by G₀W₀ in our tests."], "values": {"formation_energy_eV_per_atom": -0.088, "energy_above_hull_meV_per_atom": 188, "cohesive_energy_eV_per_atom": 4.75, "band_gap_eV": 2.39, "gap_is_direct": false, "least_direct_gap_eV": 2.5, "density_g_per_cm3": 2.46, "volume_Å3_per_atom": 11.8, "magnetic_order": "none", "formation_energy_with_spin_orbit_eV_per_atom": -0.086, "band_gap_with_spin_orbit_eV": 2.35, "least_direct_gap_with_spin_orbit_eV": 2.46, "covalent_groups_of_non_metals_per_formula_unit": {"C5H5NS": 2}, "dimensions_of_bonding": 0, "is_polar": false, "nearest_neighbours_Å": {"N–H": 1.04, "H–C": 1.08, "C–C": 1.37, "C–S": 1.72, "H–Cl": 2.0, "Au–S": 2.29}, "neighbours": {"N": "1 H at 1.04 Å and 2 C at 1.34 and 1.35 Å (C–N–C 121°)", "H1, H3, H4 and H5": "1 C at 1.08 Å", "H2": "1 N at 1.04 Å, facing 1 Cl at 2.00 Å (N–H···Cl 168°)", "Au": "2 S at 2.29 Å (180° apart)", "C1": "2 C at 1.41 Å (117° apart) and 1 S at 1.72 Å", "C2 and C3": "1 H at 1.08 Å and 2 C at 1.37 to 1.41 Å (C–C–C 120°)", "C4 and C5": "1 H at 1.08 Å, 1 N at 1.34 to 1.35 Å and 1 C at 1.37 Å (N–C–C 120 to 121°)", "S": "1 C at 1.72 Å and 1 Au at 2.29 Å (C–S–Au 108°)", "Cl": "2 H at 2.00 Å (109° apart)"}, "lowest_mixture_of_other_formulas": [{"formula": "C", "share_of_atoms": 0.365}, {"formula": "NH4Cl", "space_group": "P-43m", "share_of_atoms": 0.231, "formation_energy_eV_per_atom": -0.706, "structure_is_from": "the Materials Project"}, {"formula": "(NH4)2S", "space_group": "Fm-3m", "share_of_atoms": 0.159, "formation_energy_eV_per_atom": -0.377, "structure_is_from": "OQMD"}, {"formula": "CH4", "space_group": "I-43m", "share_of_atoms": 0.096, "formation_energy_eV_per_atom": -0.258, "structure_is_from": "the Materials Project"}, {"formula": "AuS", "space_group": "C2/m", "share_of_atoms": 0.077, "formation_energy_eV_per_atom": -0.089, "structure_is_from": "our own calculations"}, {"formula": "(NH4)2S5", "space_group": "P2_1/c", "share_of_atoms": 0.072, "formation_energy_eV_per_atom": -0.3, "structure_is_from": "the Materials Project"}], "energy_above_that_mixture_meV_per_atom": 188}, "structure": {"cell": {"a": 10.021, "b": 10.643, "c": 11.61, "beta": 97.54}, "sites": [["N", "8f", 0.2135, 0.0669, 0.3977], ["H", "8f", 0.013, 0.3161, 0.8586], ["H", "8f", 0.1303, 0.0251, 0.3487], ["H", "8f", 0.1317, 0.0435, 0.5517], ["H", "8f", 0.1651, 0.3726, 0.3267], ["H", "8f", 0.1977, 0.4053, 0.7507], ["Au", "4c", 0.25, 0.25, 0], ["C", "8f", 0.0564, 0.3397, 0.4738], ["C", "8f", 0.0673, 0.3499, 0.5958], ["C", "8f", 0.1676, 0.3799, 0.4201], ["C", "8f", 0.1829, 0.3966, 0.6569], ["C", "8f", 0.2198, 0.0737, 0.514], ["S", "8f", 0.081, 0.2774, 0.1121], ["Cl", "4e", 0, 0.9157, 0.25]], "relaxed_in": "r²SCAN+rVV10", "before_relaxation": {"source": "a measured one from the Crystallography Open Database", "space_group": "C2/c", "cell": {"a": 10.03, "b": 10.86, "c": 11.787, "beta": 98.04}, "sites": [["N", "8f", 0.2131, 0.0649, 0.4001], ["H", "8f", 0.0023, 0.3224, 0.867], ["H", "8f", 0.133, 0.026, 0.361], ["H", "8f", 0.1463, 0.047, 0.5521], ["H", "8f", 0.162, 0.3742, 0.34], ["H", "8f", 0.1909, 0.4032, 0.735], ["Au", "4c", 0.25, 0.25, 0], ["C", "8f", 0.0563, 0.3392, 0.4735], ["C", "8f", 0.069, 0.349, 0.5937], ["C", "8f", 0.1665, 0.3796, 0.4209], ["C", "8f", 0.1835, 0.3968, 0.654], ["C", "8f", 0.2199, 0.0734, 0.5155], ["S", "8f", 0.0827, 0.2774, 0.1119], ["Cl", "4e", 0, 0.9173, 0.25]]}}, "measured": ["Measured at 123 K: a = 10.030 Å, b = 10.860 Å, c = 11.787 Å and β = 98.04° (Inorganic chemistry, 2007; COD 4339658). The relaxed volume is 3.4% smaller. In the measured cell, the relaxed fractional coordinates put every atom but H within 0.04 Å of its measured place, and every H within 0.19 Å. A measured place of H is often rough, above all where it was found with X-rays, which hardly see H and put it too near the atom that it is bonded to."], "notes_on_the_results": {"notes": ["DFT reaches this structure both by itself and after a learned potential has taken the relaxation's first steps. No distortion of lower symmetry was looked for, except any that an order of spins or orbitals brings, so the crystal may be unstable against one.", "The strongest bonds, judged by their lengths, form separate AuC₁₀N₂H₁₀S₂ groups and single Cl atoms, and the shortest contact between those is H–Cl at 2.00 Å. Between atoms other than H it is N–Cl at 3.02 Å.", "The formation energy is relative to N₂ molecules, H₂ molecules, fcc Au, graphite, orthorhombic S₈ and Cl₂ molecules.", "No moments survive from a start with parallel spins.", "The band gap is indirect, from the zone-boundary point k = (0.5, 0.5, −0.5) to the zone-boundary point k = (0, 1, 0). The least direct gap lies at a point near k = (0.58, 0, −0.11). Here k is in the reciprocal axes of the conventional cell."]}, "run_times": {"relaxation_and_ground_state": ["The learned potential PET-MAD, first guess at the structure, which DFT may not use (52 atoms): 35 s on 4 vCPUs (AMD EPYC).", "r²SCAN+rVV10 single point, 3 runs (52 atoms): from 7 s (12 k-points) to 14 s (18 k-points, spin-polarised) on 16 vCPUs (AMD EPYC), summing to 34 s.", "r²SCAN+rVV10 relaxation, 4 runs (52 atoms): from 15 s (12 k-points, 6 steps) to 25 s (18 k-points, 11 steps) on 16 vCPUs, summing to 79 s.", "r²SCAN+rVV10 single point with band energies, 2 runs (52 atoms, 18 k-points): 19 s (bands at 49 k-points) and 22 s (bands at 53 k-points) on 16 vCPUs (AMD EPYC).", "r²SCAN+rVV10+SOC single point with band energies (52 atoms, 12 k-points, bands at 12 k-points): 15 s on 16 vCPUs (AMD EPYC).", "Together these used 47 vCPU-minutes."]}}